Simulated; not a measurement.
{"formula": "LiMgIrO4", "space_group": "Imma", "property": "altermagnetism and spin splitting", "method": {"name": "r²SCAN", "program": "dft", "known_error": "Its classing of a given order agreed with a second analysis for all 137 antiferromagnets in our tests, so it is as sure as the calculated order and structure."}, "notes": ["The values leave out spin–orbit coupling.", "The remaining notes are on the crystal's structure and ground state.", "With spin–orbit coupling a gap in r²SCAN is usually too narrow, so it needn't be nearer the real one than the gap without.", "The magnetic orders were compared without spin–orbit coupling, which is strong on Ir, and can change which is lowest.", "r²SCAN can choose the wrong magnetic order, or give one to a crystal that really has none."], "caution": "The crystal's structure or ground state is in some doubt; see the notes after the results.", "structure": {"cell": {"a": 5.998, "b": 6.164, "c": 8.308}, "sites": [["Li", "4e", 0, 0.25, 0.6379], ["Mg", "4c", 0.25, 0.25, 0.25], ["Ir", "4a", 0, 0, 0], ["O", "8h", 0, 0.0207, 0.2288], ["O", "8i", 0.217, 0.25, 1.0004]], "relaxed_in": "r²SCAN", "starting_structure": "a calculated one, made by putting other elements into a structure from the Materials Project or the Crystallography Open Database and relaxing it with the learned potential PET-OMat"}, "values": {"is_altermagnet": false, "largest_spin_moment_within_a_sphere_μB": 0.82, "best_other_order_less_best_altermagnet_meV_per_magnetic_atom": -24}, "ground_state": {"method": "r²SCAN", "program": "dft", "energy_above_hull_meV_per_atom": 22, "magnetic_order": "antiferromagnetic"}, "notes_on_the_results": {"notes": ["In the calculated order, spins are parallel out to 3.08 Å, and opposed in all of the Ir–Ir pairs at 5.12 Å and in all at 5.98 Å. The real crystal's pattern can be another.", "It isn't an altermagnet, since a translation takes one spin's atoms to the other's, which makes the two spins' bands the same at every k-point. Of the orders that were searched, the best altermagnet lies 24 meV per Ir higher. That compares the best order of each sort on the structure and k-points of the search's rougher runs, and so leaves out what each gains by relaxing.", "The remaining notes are on the crystal's structure and ground state.", "Without a U, the gap in r²SCAN of a compound with moments on an open d shell can be several times too narrow.", "By the formula's charges, its Ir has four 5d electrons, and in an octahedron spin–orbit coupling usually leaves such an ion with no moment (J = 0). So the real crystal may well have no moments on Ir, and no order of them. In our tests K₂OsBr₆ and Ba₂YIrO₆ kept their moments even with the coupling, though both are really non-magnetic (Warzanowski et al., doi:10.1103/PhysRevB.108.125120, 2023; and Hammerath et al., arXiv:1707.06027, 2017)."]}}